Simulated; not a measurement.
{"formula": "Y5Al4", "space_group": "P2_1/c", "property": "Bader charges", "method": {"name": "r²SCAN, with Bader's analysis of the density", "program": "our DFT code", "known_error": "In our tests on over 100 crystals, our DFT code's and VASP's mean charges of an element differed by 0.01 e in the median, and by about 0.3 e at most, in perchlorates, where our DFT code's match a calculation with all the electrons."}, "notes": ["Sites are numbered by element in the order of the structure's list, and are given only where an element's atoms differ by 0.05 e or more.", "A Bader charge is not an oxidation state: in a salt it's usually smaller, and in an alloy it also counts how the atoms share the space.", "Our own script averages the atoms' charges, and gives any maximum of the density on a bond between two like atoms of a non-metal or metalloid to those atoms.", "Electrons between the atoms, as in an electride, count as an atom's unless the density has a maximum there."], "values": {"mean_charges_e": {"Y": 1.47, "Al": -1.83}, "charges_of_unlike_sites_e": {"Y1": 1.42, "Y2": 1.42, "Y3": 1.53, "Al1": -1.8, "Al2": -1.87}, "mean_basin_volumes_Å3": {"Y": 19.1, "Al": 35.9}}, "structure": {"cell": {"a": 8.074, "b": 8.117, "c": 7.621, "beta": 106.95}, "sites": [["Y", "2a", 0, 0, 0], ["Y", "4e", 0.2583, 0.1807, 0.7516], ["Y", "4e", 0.3064, 0.682, 0.9255], ["Al", "4e", 0.0115, 0.6203, 0.1197], ["Al", "4e", 0.4214, 0.0259, 0.1325]], "relaxed_in": "r²SCAN", "starting_structure": "a calculated one from the Open Quantum Materials Database"}, "ground_state": {"method": "r²SCAN", "program": "our DFT code", "energy_above_hull_meV_per_atom": 44, "magnetic_order": "none"}, "notes_on_the_results": {"notes": ["The remaining notes are on the crystal's structure and ground state.", "Another structure of this formula, one from Alexandria in space group C2/m, lies 24 meV per atom below the crystal."]}, "run_times": {"this_property": ["Our DFT code, r²SCAN single point with Bader charges (18 atoms, 192 k-points): 21 s on 16 vCPUs (AMD EPYC)."]}}